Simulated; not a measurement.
{"formula": "ZnGeN2", "space_group": "Pna2_1", "property": "core-level binding energy in X-ray photoemission", "of": {"line": "N 1s"}, "method": {"name": "HSE06 without the valence electrons' spin–orbit coupling, with a core electron taken out of one atom in a supercell of 64 atoms, and the valence electrons relaxed (ΔSCF)", "program": "dft", "known_error": "In our tests without moments, this calculation in HSE06 missed 25 measured lines of B to Ti by 0.45 eV on average, mostly on the low side."}, "notes": ["The hole leaves the supercell charged. The DFT code adds 0.42 eV for its periodic images, with the electrons' permittivity of 5.5 to 5.6 that it gives in r²SCAN.", "Counted from the valence band's top, an energy tells as much of that top as of the atom's charge, and a spectrum that is counted from the Fermi level would lie higher.", "The sites of N are numbered as the structure lists them, and a value without a site is the mean over its atoms.", "The energies are the calculation's own, with no measured line to set their scale. In the supercell, the DFT code's search for a lower state of the electrons was off. Satellites, vibrations and surfaces are left out.", "The remaining notes are on the crystal's structure and ground state.", "The gap in r²SCAN is typically 20 to 30% too narrow, by our tests."], "structure": {"cell": {"a": 5.447, "b": 6.425, "c": 5.187}, "sites": [["Zn", "4a", 0.0837, 0.1245, 0], ["Ge", "4a", 0.0766, 0.6254, 0.0009], ["N", "4a", 0.0661, 0.61, 0.3596], ["N", "4a", 0.0979, 0.1403, 0.393]], "relaxed_in": "r²SCAN", "starting_structure": "a measured one from the Crystallography Open Database"}, "values": {"binding_energy_from_the_valence_band_top_eV": 394.82, "binding_energy_from_the_valence_band_top_by_site_eV": {"N1": 394.81, "N2": 394.83}, "counted_from": "the valence band's top"}, "ground_state": {"method": "r²SCAN", "program": "dft", "energy_above_hull_meV_per_atom": 0, "magnetic_order": "none"}, "notes_on_the_results": {"notes": ["The same calculation in plain r²SCAN gives a mean of 395.92 eV. Part of that difference is the core's own, and alike in all of the element's crystals."]}, "run_times": {"this_property": ["HSE06 single point (16 atoms, 32 k-points): 35 s on 16 vCPUs (AMD EPYC).", "r²SCAN DFPT permittivity and Born charges with their ground state (16 atoms, 96 k-points, 800-point k-mesh for the field's response in a reduced basis): 3.5 min on 16 vCPUs (Intel Xeon).", "pydefect, image-charge correction: 1 s on 4 vCPUs (Intel Xeon).", "HSE06 ΔSCF core-level binding energy from a ground state and a spin-polarised core-hole run, 2 runs (64 atoms, 8 k-points): 24 to 25 min each on 16 vCPUs (AMD EPYC).", "r²SCAN single point (16 atoms, 32 k-points): 4 s on 4 vCPUs (AMD EPYC).", "r²SCAN ΔSCF core-level binding energy from a ground state and a spin-polarised core-hole run, 2 runs (64 atoms, 8 k-points): 46 to 49 s each on 16 vCPUs (AMD EPYC).", "Together these used 15 vCPU-hours."]}}